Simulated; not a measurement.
{"formula": "C12H11Cl2MnN5O", "space_group": "Cc", "property": "band gap", "method": {"name": "HSE06, without phonons or spin–orbit coupling", "program": "dft", "known_error": "We have no test on such magnets, and in our tests on 44 magnetic insulators of 3d metals HSE06 missed the measured gap by 0.7 eV on average."}, "notes": ["The least direct gap is taken within one spin.", "Excitations within a partly filled d shell can absorb light far below this gap.", "The remaining notes are on the crystal's structure and ground state.", "r²SCAN+rVV10 can choose the wrong magnetic order, or give one to a crystal that really has none."], "caution": "The crystal's structure or ground state is in some doubt; see the notes after the results.", "structure": {"cell": {"a": 13.983, "b": 7.252, "c": 14.326, "beta": 107.81}, "sites": [["Mn", "4a", 0.0008, 0.1834, 0.0019], ["C", "4a", 0.1063, 0.301, 0.6306], ["C", "4a", 0.1155, 0.2191, 0.7208], ["C", "4a", 0.1351, 0.2549, 0.2149], ["C", "4a", 0.1734, 0.2958, 0.3214], ["C", "4a", 0.1909, 0.3175, 0.6005], ["C", "4a", 0.2053, 0.2308, 0.1574], ["C", "4a", 0.2262, 0.1489, 0.01], ["C", "4a", 0.2837, 0.1679, 0.7504], ["C", "4a", 0.2824, 0.2513, 0.662], ["C", "4a", 0.3078, 0.2706, 0.1937], ["C", "4a", 0.3281, 0.1905, 0.0472], ["C", "4a", 0.3719, 0.2664, 0.6295], ["O", "4a", 0.3647, 0.2971, 0.5422], ["N", "4a", 0.0424, 0.2395, 0.1612], ["N", "4a", 0.1656, 0.1707, 0.0647], ["N", "4a", 0.2023, 0.1521, 0.7794], ["N", "4a", 0.3687, 0.252, 0.1385], ["N", "4a", 0.464, 0.2435, 0.697], ["H", "4a", 0.0345, 0.3505, 0.5845], ["H", "4a", 0.0505, 0.2065, 0.7467], ["H", "4a", 0.1965, 0.4407, 0.3328], ["H", "4a", 0.1175, 0.271, 0.3587], ["H", "4a", 0.1869, 0.381, 0.5309], ["H", "4a", 0.1938, 0.1021, 0.935], ["H", "4a", 0.2394, 0.2115, 0.3561], ["H", "4a", 0.3417, 0.3209, 0.2679], ["H", "4a", 0.3519, 0.1073, 0.7988], ["H", "4a", 0.3766, 0.1758, 0.0012], ["H", "4a", 0.4737, 0.246, 0.7707], ["Cl", "4a", 0.463, 0.4261, 0.9011], ["Cl", "4a", 0.498, 0.0627, 0.4038]], "relaxed_in": "r²SCAN+rVV10", "starting_structure": "a measured one from the Crystallography Open Database"}, "values": {"band_gap_eV": 2.55, "gap_type": "between opposite spins", "valence_top_at": "Γ", "conduction_bottom_at": "Γ", "least_direct_gap_eV": 2.67, "least_direct_gap_at": "Γ"}, "ground_state": {"method": "r²SCAN+rVV10", "program": "dft", "energy_above_hull_meV_per_atom": 251, "band_gap_eV": 1.16, "magnetic_order": "ferromagnetic", "kind_of_order_is_decided_in_this_method": false}, "notes_on_the_results": {"notes": ["The valence top is in the majority spin, and the conduction bottom in the other.", "The remaining notes are on the crystal's structure and ground state.", "Its volume ends 6% smaller than in the measured structure from which it began. The calculation leaves out thermal and zero-point expansion.", "The magnetic order is undecided, since the lowest states are too close to rank with confidence. The spins lie 7.3 Å or more apart and hardly couple, so they would be paramagnetic at all but the lowest temperatures.", "The gap depends on the order: in r²SCAN+rVV10 and on the same k-points, another state, with opposed spins and no net moment, has a gap that is 0.09 eV wider."]}, "run_times": {"this_property": ["HSE06 single point with band energies (64 atoms, 15 k-points, bands at 6 k-points, spin-polarised): 2.4 min on 32 vCPUs (Intel Xeon)."]}}